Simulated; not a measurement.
{"formula": "Tl6TeO6", "space_group": "R-3", "property": "electronic permittivity and Born charges", "method": {"name": "HSE06 perturbation theory, with the ions held, on the structure from r²SCAN", "program": "dft", "known_error": "In our tests of HSE06 on 19 crystals without moments, the electronic permittivity was typically 2% from the measured one, and at worst 35% too low."}, "notes": ["The indices and the reflectance, at normal incidence, hold well below the gap and above the vibrations, and the polarisability is by Clausius and Mossotti's relation. A single permittivity is a mean over directions, and the single index and the reflectance follow from the mean electronic permittivity. The principal indices are listed lowest first, and the birefringence is their spread.", "Tensors have x along a and y in the plane of a and b, and a Born tensor is that of the atom at its site's listed position, with a row for each direction of the field.", "The structure's stability wasn't tested in HSE06.", "The values leave out spin–orbit coupling.", "The remaining notes are on the crystal's structure and ground state.", "The gap in r²SCAN is typically 20 to 30% too narrow, by our tests."], "caution": "The crystal's structure or ground state is in some doubt; see the notes after the results.", "structure": {"cell": {"a": 9.647, "c": 9.426}, "sites": [["Tl", "18f", 0.0507, 0.2364, 0.6707], ["Te", "3a", 0, 0, 0], ["O", "18f", 0.1657, 0.1654, 0.8809]], "relaxed_in": "r²SCAN", "starting_structure": "a calculated one from the Materials Project"}, "values": {"electronic_permittivity": 6.43, "refractive_index": 2.54, "principal_refractive_indices": [2.503, 2.553, 2.553], "birefringence": 0.05, "reflectance_below_the_gap": 0.189, "electronic_polarisability_Å3_per_formula_unit": 39.0, "electronic_permittivity_tensor": [[6.52, 0, 0], [0, 6.52, 0], [0, 0, 6.27]], "born_charges_e": [{"site": "Tl", "mean": 1.95, "tensor": [[1.29, 0.18, 0.3], [0.15, 2.46, -0.05], [0.34, -0.2, 2.11]]}, {"site": "Te", "mean": 5.26, "tensor": [[5.47, -0.83, 0], [0.83, 5.47, 0], [0, 0, 4.82]]}, {"site": "O", "mean": -2.83, "tensor": [[-2.31, 0, -0.27], [-0.24, -3.26, 0.02], [-0.18, 0.16, -2.91]]}]}, "ground_state": {"method": "r²SCAN", "program": "dft", "energy_above_hull_meV_per_atom": 0, "magnetic_order": "none"}, "notes_on_the_results": {"notes": ["The remaining notes are on the crystal's structure and ground state.", "The crystal's relaxation moved far from the starting structure."]}, "run_times": {"this_property": ["HSE06 single point (13 atoms, 3×3×3 k-mesh): 12 s on 16 vCPUs (AMD EPYC).", "HSE06 DFPT permittivity and Born charges with their ground state (13 atoms, 3×3×3 k-mesh, further k-points of its own for the field's response): 55 s on 16 vCPUs (AMD EPYC).", "Together these used 18 vCPU-minutes."]}}